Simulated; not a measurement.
{"property": "adsorption energy", "adsorbate": "BuNH2", "adsorbate_name": "butylamine", "adsorbate_formula": "C4H11N", "surface": "amorphous SiO₂ with 4.1 OH per nm²", "series": ["Adsorption of ammonia and the primary amines, RNH2, on amorphous SiO₂ with 4.1 OH per nm², changing the group R", "Adsorption of butyl compounds, BuX, on amorphous SiO₂ with 4.1 OH per nm², changing the head group X", "Adsorption of BuNH2 on hydroxylated amorphous oxides, changing the oxide", "Adsorption of BuNH2 on the metals, nitrides and oxides that meet in selective deposition, changing the surface", "Adsorption of BuNH2 on amorphous SiO₂, changing how the surface is ended"], "definition": "The energy of the slab with one adsorbate, less those of the relaxed clean slab and the free adsorbate, so that a negative one means binding. It has no zero-point, thermal or spin–orbit term.", "method": "Plane-wave PAW DFT, with a dipole correction and Gaussian smearing of 0.01 eV, extrapolated to none. r²SCAN+rVV10 relaxed the slabs at a cutoff of 570 eV with the Γ point. rev-vdW-DF2, RPBE-D3, HSE06-D3 and ωB97M-V are self-consistent single points on those structures, at 510 eV (570 for ωB97M-V). D3 is the dftd3 library's, with zero damping for RPBE and Becke–Johnson damping for HSE06. The free adsorbate is in a box, at Γ, relaxed from a conformer that the learned potential OrbMol chose. The DFT code's cutoffs are the middle of a smooth edge, and its single points have its search for lower electronic states. The slab's runs have no spin, and that with the adsorbate was tested for a magnetic state.", "slab": "The slab was cut from a glass that the learned potential PET-MAD-S 1.6 quenched from the melt, and that r²SCAN+rVV10 relaxed to zero stress. Its lower part is held, and the cut bonds there are capped with H or OH. That potential chose which silanols to condense, and annealed the top, and r²SCAN+rVV10 then chose among several forms. Its cell has 60 O, 29 Si and 12 H, and one adsorbate on one side, which is 0.69 per nm².", "search": "The learned potential PET-MAD with D3 and another learned potential proposed poses from 240 starts and 48 further moves. DFT took a few steps in 10 trials, and went on to relax 4. The search was for the whole molecule, and didn't look for its reactions, whose products may lie much lower. Starts were put in contact, so a barrier may lie between the gas and a structure here.", "known_errors": "Against 14 measured energies of small molecules on hydroxylated silica, r²SCAN+rVV10 failed our check. It missed them by 0.51 eV on average (95% of their mean), mostly binding too strongly, and changes between like cases by 0.30 eV (326%). The other methods' errors in the energies were 83% in rev-vdW-DF2, 78% in RPBE-D3, 101% in HSE06-D3 and 93% in ωB97M-V. All but one of those cases set a powder against the best site of a small patch of glass, which has deep hollows and strained Si. They leave out additions across a Si–O bond, by a rule made after the first results. On quartz, the one crystal, r²SCAN+rVV10's error was 5%. In 76 adsorptions of molecules on silicon and, less often, its oxide and nitride, mostly weak ones, the mean differences from our values corrected to CCSD(T) were 8% (0.05 eV) for r²SCAN+rVV10, 10% for rev-vdW-DF2, 12% for ωB97M-V, 15% for RPBE-D3 and 17% for HSE06-D3. In 70 random cases, two searches that were at least as thorough as this one differed by over 0.05 eV in five (by up to 1.2 eV, or about 50%), and in a sixth only one of them found a minimum with the molecule whole. So a lower structure is missed in a few per cent or more. In 25 cases, 1.3 to 2 times the area moved the energy by 0.02 eV on average (1%), and 0.19 at most. In 27 cases on nine crystalline faces, a slab half as thick again moved it by 0.01 eV on average (1%) and 0.08 at most, but on rutile TiO₂(110) the thickness moved it by up to 0.3 eV (12%). ", "notes": ["This is one patch of 1.5 nm² of one glass, whose sites differ from each other and from other patches'. It has strained small rings, and hollows about 5 Å deep.", "The energies here count from a higher, metastable form."], "adsorption_energy_eV": {"r²SCAN+rVV10": -1.31, "rev-vdW-DF2": -1.28, "RPBE-D3": -1.26, "HSE06-D3": -1.35, "ωB97M-V": -1.23}, "agreement": "The 5 functionals agree on the sign. They span 0.12 eV, or 9% of r²SCAN+rVV10's value.", "log10_of_the_desorption_rate_per_s": {"about": "Only an estimate, which takes the binding energy for the barrier. Its prefactor of 1e16 per second is assumed, and could be off by two or three powers of ten. Each 0.1 eV of error in the energy is about another, and r²SCAN+rVV10 mostly binds too strongly, so the true rate is probably higher, and may lie outside the range. A reaction may come first.", "150 °C": {"r²SCAN+rVV10": 0, "range_over_the_functionals": [0, 1]}, "300 °C": {"r²SCAN+rVV10": 4, "range_over_the_functionals": [4, 5]}}, "in_r²SCAN+rVV10": {"geometry": {"about": "A bond here is a distance within 0.4 Å of the sum of two covalent radii, or 0.3 Å with H.", "binding": "No atom of it is within bonding distance of the surface. It donates 1 hydrogen bond and accepts 1 hydrogen bond.", "hydrogen_bonds_ang": [{"surface O–H···N": 1.42}, {"adsorbate N–H···O": 2.0}], "height_of_its_lowest_C_over_the_outermost_O_ang": -1.25, "its_most_changed_bonds_free_and_adsorbed_ang": {"C–N": [[1.461, 1.48]]}, "largest_move_in_the_slab_but_for_H_ang": {"O": 0.1}, "shortest_distance_to_its_periodic_images_ang": 7.29}, "parts_of_the_energy_eV": {"straining_the_slab": 0.51, "straining_the_adsorbate": 0.06, "joining_the_two_in_those_shapes": -1.88}, "rVV10's_term_within_the_whole_eV": -0.41, "bader_charges_e": {"net_on_the_adsorbate's_atoms": 0.14, "at_its_closest_bonds_before_and_after": {"surface H (which had bonds to 1 O)": [0.62, 0.62], "adsorbate N (which had bonds to 1 C and 2 H)": [-1.04, -1.1], "adsorbate H (which had bonds to 1 N)": [0.34, 0.43], "surface O (which had bonds to 1 H and 1 Si)": [-1.44, -1.44]}}, "dipole_of_the_free_adsorbate_debye": 1.37, "shift_of_the_vacuum_level_on_adsorption_eV": -0.08, "other_relaxed_structures": [{"binding": "No atom of it is within bonding distance of the surface. It accepts 1 hydrogen bond.", "energy_from_the_same_zero_eV": -1.23}], "structure": {"about": "In Å, from the slab's nearest atom, with z along the outward normal.", "cell_ang": [[12.048, 0.0, 0.0], [-0.184, 12.041, 0.0], [0.0, 0.0, 32.0]], "adsorbate": ["C 4.99 0.64 -0.79", "C 4.00 -0.43 -0.36", "C 3.01 0.10 0.67", "C 1.94 -0.90 1.07", "N 0.95 -1.06 -0.02", "H 4.48 1.50 -1.24", "H 5.55 1.01 0.06", "H 5.70 0.25 -1.52", "H 3.47 -0.80 -1.25", "H 4.53 -1.29 0.06", "H 2.53 1.02 0.30", "H 3.56 0.40 1.57", "H 2.40 -1.86 1.32", "H 1.39 -0.55 1.95", "H 1.43 -1.13 -0.91", "H 0.42 -1.92 0.09"], "nearest_atoms_of_the_slab": ["H 0.00 0.00 0.00", "O -0.67 -3.59 0.06", "O 1.84 0.09 -3.06", "O -0.76 0.80 0.08", "O 7.30 2.92 -0.31", "O 7.26 -1.73 -2.20", "H -0.78 -4.20 0.79", "O 2.13 2.70 -2.01", "H 7.78 -0.76 0.34", "O 8.09 1.57 -2.53", "O -1.15 -2.66 -2.29", "O 7.47 -1.68 0.46", "O 2.09 -2.56 -3.47", "O 8.59 0.63 -0.08", "O 4.29 2.55 -4.13", "Si -1.62 -3.80 -1.26", "Si 1.45 -1.17 -4.04", "O 6.37 -3.73 -0.73", "Si 8.43 1.98 -0.97", "O 0.31 3.27 -0.29", "H 7.21 3.85 -0.55", "Si 7.53 -2.61 -0.83", "Si 1.32 1.65 -2.97", "O 6.56 3.52 -3.21", "O -0.18 1.69 -2.38", "Si 5.12 3.92 -3.79", "Si 1.32 3.96 -1.34", "Si -0.70 2.09 -0.86"]}}, "orbital_levels_from_the_vacuum_eV": {"about": "A thin slab's edges differ from a thick crystal's, and may be those of either face. An empty level within 1.2 eV of the vacuum is left out.", "r²SCAN+rVV10": {"clean_slab_over_the_whole_zone": {"highest_filled": -8.15, "lowest_empty": -1.94}, "free_adsorbate": {"highest_filled": -5.62}, "with_the_adsorbate_on_the_mesh": {"highest_filled": -7.2, "lowest_empty": -1.82, "shares_of_those_on_the_adsorbate": [0.64, 0.05]}}, "HSE06": {"clean_slab_over_the_whole_zone": {"highest_filled": -9.09, "lowest_empty": -1.75}, "free_adsorbate": {"highest_filled": -6.42}, "with_the_adsorbate_on_the_mesh": {"highest_filled": -7.95, "lowest_empty": -1.59, "shares_of_those_on_the_adsorbate": [0.66, 0.04]}}}, "runs_below": "They are those on the slab with its adsorbate, and any that ran out of memory. The references' had like inputs, and are left out with their warnings. The first steps were stopped after six on purpose, which the DFT code can call a failure.", "run_times": ["relaxations with a learned potential, and not DFT (117 atoms): 42 s on one shared H100.", "search for poses with the learned potential PET-MAD-S 1.6.0 and D3 (117 atoms): 1,606 s on 16 vCPUs (AMD EPYC).", "r²SCAN+rVV10 first steps from several poses in the DFT code, 3 runs (117 atoms): 153 to 371 s each on 8 vCPUs (AMD EPYC).", "r²SCAN+rVV10 relaxation, 4 runs (117 atoms): 87 to 214 s each on 8 vCPUs (AMD EPYC).", "r²SCAN+rVV10 single point, 2 runs (117 atoms): 128 to 205 s each on 8 vCPUs (AMD EPYC).", "rev-vdW-DF2 and RPBE single points (117 atoms): 52 s on 8 vCPUs (AMD EPYC).", "HSE06 single point (117 atoms): 13 s on one H100.", "ωB97M-V single point (117 atoms): 25 s on one H200."]}